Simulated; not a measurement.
{"formula": "Sr(NO3)2", "space_group": "Pa-3", "property": "point defect", "of": {"defect": "Na on Sr's site"}, "method": {"name": "r²SCAN supercell at one k-point, searched from several starting structures in PBEsol, corrected for its size, and set against HSE06's band edges", "program": "VASP 6.6.1, with our DFT code for the band edges and the permittivity, and pydefect 0.10.1 for the correction", "known_error": "Twenty-four acceptors' levels were 0.26 eV from measured ones on average, and mostly too deep, and localised holes were up to 0.8 eV too deep; formation energies were 0.5 eV off for Schottky and Frenkel pairs, nearly all in halides, and a like calculation of neutral oxygen vacancies was 0.8 eV off."}, "notes": ["The remaining notes are on the crystal's structure and ground state.", "The gap in r²SCAN is typically 20 to 30% too narrow, by our tests."], "caution": "Some of these results are doubtful; see the notes after them.", "structure": {"cell": {"a": 7.767}, "sites": [["Sr", "4a", 0, 0, 0], ["N", "8c", 0.3412, 0.3412, 0.3412], ["O", "24d", 0.0273, 0.7296, 0.7806]], "relaxed_in": "r²SCAN", "starting_structure": "a measured one from the Crystallography Open Database"}, "values": {"host_band_gap_eV": 5.88, "stable_charges": [0, -1], "further_charges_may_be_stable": true, "transition_levels": [{"charges": "0/-1", "above_valence_band_eV": 2.24, "below_conduction_band_eV": 3.64, "kind": "hole localised at the defect"}], "formation_energy_with_fermi_level_at_valence_band_top_eV": {"0": 2.5, "-1": 4.74}, "formation_energy_with_fermi_level_in_mid_gap_eV": 1.8, "growth_for_these_energies": {"chemical_potentials_from_elements_at_0_K_eV": {"Na": -2.46, "Sr": -5.45}, "in_equilibrium_with": ["N₂ gas at 1000 K and 1 bar", "solid SrO from the Materials Project", "solid NaNO₃ from the Materials Project"]}, "unpaired_electrons": {"0": 1, "-1": 0}, "capture_of_a_carrier": {"charge_before": 0, "captures": "electron", "zero_phonon_line_eV": 3.64, "relaxation_energy_eV": 0.93, "mean_phonon_energy_meV": 76, "huang_rhys_factor": null, "classical_barrier_to_nonradiative_capture_eV": 1.99, "emission_peak_if_radiative_eV": 2.72, "emission_width_at_300_K_eV": 0.66}}, "ground_state": {"method": "r²SCAN", "program": "our DFT code", "energy_above_hull_meV_per_atom": 0, "magnetic_order": "none"}, "notes_on_the_results": {"notes": ["Charges from +3 to −1 were calculated, in a supercell of 72 atoms whose images lie 11.0 Å apart. There, at one mean-value k-point, away from Γ, VASP relaxed 15 defect structures with PBEsol, and then, with r²SCAN, the best at each charge that the defect held. A relaxation stops, often at its first step in the second functional, once it is predicted to gain under 4 meV more in the first or 8 meV in the second, and that gain is counted. One that runs out of steps may have up to 50 meV left. The size correction (after Kumagai and Oba) uses a static permittivity of 5.6.", "Aligned by the mean electrostatic potential, HSE06's valence-band top lies 0.93 eV below r²SCAN's, and its conduction-band bottom 0.58 eV above r²SCAN's, whose gap is 4.36 eV with the supercell's settings. Unless it is said below, a deep level stays put while those edges move, so its depth changes by that edge's shift.", "At the level (0/−1) the hole is localised on and around one O (one with 1 N, 1 Na and 1 Sr neighbours). Its energy is taken from the orbital that it empties, in the distorted cell with that orbital filled, since r²SCAN would spread it out, and moves with the valence-band top from r²SCAN to HSE06. It isn't known whether the defect can turn positive, since no starting structure put a second hole into the first one's distortion.", "At a charge of −1, it has 12 O at 2.70 to 2.89 Å and 6 N at 3.16 to 3.21 Å, where Sr had 12 O at 2.71 to 2.82 Å and 6 N at 3.17 Å. At a charge of 0 the defect has the localised hole. 42% of its orbital is on one O, with 56% in all on two more O nearby. The first O's bond to N, of 1.25 Å, shortens by 0.01 Å, its bond to Na, of 2.75 Å, shortens by 0.19 Å, and its bond to Sr, of 2.82 Å, lengthens by 0.68 Å. The O moves 0.38 Å relative to those neighbours.", "By these energies the crystal can't form from N₂ and O₂ at 1000 K and 1 bar (−1.03 eV for N and −1.10 eV for O), so the growth that needs the least of those gases is taken, whether or not it is the best.", "At a charge of 0 the defect can capture an electron from the conduction-band bottom, which frees 3.64 eV. The atoms then move, by 4.9 amu^½ Å in mass-weighted distance, and give 0.93 eV to phonons, so the emission peaks at 2.72 eV. Of that relaxation, 0.36 eV is the correction for the cell's size, mostly for the ions' polarisation beyond it. The motion and its forces are only those within the cell. By the forces that set off that motion, the phonons' mean energy is 76 meV, and so the Huang–Rhys factor is 12. That makes the band 0.62 eV wide at half its height in the cold, and 0.66 eV at 300 K. The two states' parabolas cross 2.0 eV up, which is the classical barrier to capture without light. Any error in HSE06's gap passes into these energies. Stiff modes rule the phonons' mean energy, and far softer ones the atoms' motion, so that Huang–Rhys factor can't be trusted. The electron is taken from its band's edge, though by this method it first traps itself in this crystal, by 1.58 eV, which would lower the zero-phonon line by as much. In our tests in GaN, this method's emission peaks were 0.15 to 0.9 eV too low.", "These further numbers aren't settled. A state at a charge of +1 isn't counted, since this method can't put a further, loosely held hole on the same footing as the trapped first one. If it is counted, then by r²SCAN's own states, at +3, +2, +1, 0 and −1, without the trapped one, (+1/0) lies 0.66 eV above the valence-band top.", "By this method a hole also traps itself in the perfect crystal, by 1.00 eV, so no more than the rest of its depth binds it to the defect.", "With the Fermi level less than 1.14 eV below the conduction-band bottom its energy is below zero, so it would form until it had pushed the Fermi level back.", "Only the nearest neighbours are listed, so longer bonds may be left out. HSE06 often makes so wide a gap too narrow, by a few tenths of an eV or, in the widest, by over 2 eV, so levels may lie further from one edge or both than is given, and one just inside the true gap may be missed. The edges' error also passes into the formation energies of charged states, and of those with a shallow or localised carrier."]}, "run_times": {"this_property": ["Our DFT code, r²SCAN single point (36 atoms, 3×3×3 k-mesh): 7 s on 4 vCPUs (Intel Xeon 6975P-C).", "Our DFT code, HSE06 single point (36 atoms, 3×3×3 k-mesh): 44 s on 16 vCPUs (AMD EPYC).", "Our DFT code, HSE06 single point with band energies (36 atoms, 3×3×3 k-mesh, bands at 1 k-point): 76 s on 16 vCPUs (AMD EPYC).", "Our DFT code, r²SCAN single point with band energies (36 atoms, 54 k-points, bands at 4 k-points): 16 s on 4 vCPUs (AMD EPYC).", "Our DFT code, r²SCAN DFPT Γ-point phonons, permittivity and Born charges with their ground state (36 atoms, 3×3×3 k-mesh, further k-points of its own for the field's response): 47 s on 16 vCPUs (AMD EPYC).", "pydefect, finite-size charge corrections, 23 runs: 2 to 4 s each on 4 vCPUs, summing to 69 s.", "Its runs, timed or not, include those on the perfect crystal, and any on an element, but not those behind its hull of competing phases."]}}